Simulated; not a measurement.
{"formula": "Gd2MoO6", "space_group": "C2/c", "property": "Raman spectrum", "method": {"name": "harmonic modes at Γ, from force constants by displacements in r²SCAN, and Raman tensors by perturbation theory in PBEsol, with Placzek's formula for a powder's areas at 532 nm and 300 K, off resonance", "program": "The DFT code, with our own scripts for the modes, their symmetries and their areas", "known_error": "In our tests on 11 magnets with a gap, ten of them with a U, half of 62 measured Raman lines were met within 1.2%, and nine in ten within 3.8%."}, "notes": ["Strongest means of largest area. Widths aren't calculated, and a narrow line may stand taller.", "At third order the DFT code takes a magnet only in a GGA without a U, whose gap is usually far too narrow, and the response may then be several times too large. So the lines' areas, the permittivity and any longitudinal frequency are unsettled, and nothing that rests on them counts as a value.", "Only a few kinds of bond are examined in naming a mode's motion, so it may also stretch others.", "Scattering by magnons is left out.", "The remaining notes are on the crystal's structure and ground state.", "The gap in r²SCAN is typically 20 to 30% too narrow, by our tests.", "r²SCAN can choose the wrong magnetic order, or give one to a crystal that really has none."], "caution": "Some of these results are doubtful; see the notes after them.", "structure": {"cell": {"a": 16.542, "b": 11.184, "c": 5.421, "beta": 108.26}, "sites": [["Gd", "4e", 0, 0.1096, 0.25], ["Gd", "4e", 0, 0.6349, 0.25], ["Gd", "8f", 0.1689, 0.1166, 0.881], ["Mo", "8f", 0.1544, 0.3588, 0.4396], ["O", "8f", 0.073, 0.2367, 0.5862], ["O", "8f", 0.0808, 0.4668, 0.4848], ["O", "8f", 0.092, 0.0175, 0.0796], ["O", "8f", 0.1063, 0.2795, 0.1385], ["O", "8f", 0.2276, 0.2971, 0.736], ["O", "8f", 0.2337, 0.4469, 0.3619]], "relaxed_in": "r²SCAN", "starting_structure": "a calculated one from the Materials Project"}, "values": {"lines_allowed_by_symmetry": 54, "strongest_line_cm-1": null, "strongest_line_percent_of_area": null, "strongest_line_efficiency_1e-9_per_cm_per_sr": null, "total_efficiency_1e-9_per_cm_per_sr": null, "lines": [{"frequency_cm-1": 74, "symmetry": "Ag", "area_percent_of_strongest": null, "kinetic_energy_and_motion": "Gd 83%"}, {"frequency_cm-1": 79, "symmetry": "Bg", "area_percent_of_strongest": null, "kinetic_energy_and_motion": "Gd 83%"}, {"frequency_cm-1": 91, "symmetry": "Bg", "area_percent_of_strongest": null, "kinetic_energy_and_motion": "Gd 70%, O 17%"}, {"frequency_cm-1": 99, "symmetry": "Ag", "area_percent_of_strongest": null, "kinetic_energy_and_motion": "Gd 73%, Mo 16%"}, {"frequency_cm-1": 102, "symmetry": "Bg", "area_percent_of_strongest": null, "kinetic_energy_and_motion": "Gd 66%, Mo 18%, O 16%"}, {"frequency_cm-1": 106, "symmetry": "Ag", "area_percent_of_strongest": null, "kinetic_energy_and_motion": "Gd 62%, Mo 21%, O 17%"}, {"frequency_cm-1": 114, "symmetry": "Bg", "area_percent_of_strongest": null, "kinetic_energy_and_motion": "Gd 86%"}, {"frequency_cm-1": 117, "symmetry": "Bg", "area_percent_of_strongest": null, "kinetic_energy_and_motion": "Gd 77%"}, {"frequency_cm-1": 121, "symmetry": "Bg", "area_percent_of_strongest": null, "kinetic_energy_and_motion": "Gd 66%, Mo 26%"}, {"frequency_cm-1": 125, "symmetry": "Ag", "area_percent_of_strongest": null, "kinetic_energy_and_motion": "Gd 74%, Mo 17%"}, {"frequency_cm-1": 129, "symmetry": "Ag", "area_percent_of_strongest": null, "kinetic_energy_and_motion": "Mo 39%, Gd 32%, O 29%; shifts MoO₄ groups"}, {"frequency_cm-1": 138, "symmetry": "Bg", "area_percent_of_strongest": null, "kinetic_energy_and_motion": "Gd 77%"}, {"frequency_cm-1": 152, "symmetry": "Ag", "area_percent_of_strongest": null, "kinetic_energy_and_motion": "O 45%, Gd 31%, Mo 24%"}, {"frequency_cm-1": 165, "symmetry": "Ag", "area_percent_of_strongest": null, "kinetic_energy_and_motion": "Gd 36%, O 33%, Mo 31%"}, {"frequency_cm-1": 166, "symmetry": "Bg", "area_percent_of_strongest": null, "kinetic_energy_and_motion": "Gd 47%, Mo 28%, O 25%"}, {"frequency_cm-1": 178, "symmetry": "Bg", "area_percent_of_strongest": null, "kinetic_energy_and_motion": "Mo 57%, O 33%; shifts MoO₄ groups"}, {"frequency_cm-1": 187, "symmetry": "Ag", "area_percent_of_strongest": null, "kinetic_energy_and_motion": "O 72%, Gd 18%"}, {"frequency_cm-1": 190, "symmetry": "Bg", "area_percent_of_strongest": null, "kinetic_energy_and_motion": "Gd 51%, O 48%"}, {"frequency_cm-1": 196, "symmetry": "Ag", "area_percent_of_strongest": null, "kinetic_energy_and_motion": "O 65%, Gd 26%"}, {"frequency_cm-1": 204, "symmetry": "Ag", "area_percent_of_strongest": null, "kinetic_energy_and_motion": "O 44%, Gd 42%"}, {"frequency_cm-1": 209, "symmetry": "Bg", "area_percent_of_strongest": null, "kinetic_energy_and_motion": "O 36%, Gd 35%, Mo 29%"}, {"frequency_cm-1": 225, "symmetry": "Bg", "area_percent_of_strongest": null, "kinetic_energy_and_motion": "O 81%, Gd 17%"}, {"frequency_cm-1": 241, "symmetry": "Ag", "area_percent_of_strongest": null, "kinetic_energy_and_motion": "O 85%"}, {"frequency_cm-1": 257, "symmetry": "Bg", "area_percent_of_strongest": null, "kinetic_energy_and_motion": "O 95%; turns MoO₄ groups"}, {"frequency_cm-1": 271, "symmetry": "Ag", "area_percent_of_strongest": null, "kinetic_energy_and_motion": "O 94%; stretches Gd–O"}, {"frequency_cm-1": 278, "symmetry": "Bg", "area_percent_of_strongest": null, "kinetic_energy_and_motion": "O 94%; turns MoO₄ groups"}, {"frequency_cm-1": 283, "symmetry": "Ag", "area_percent_of_strongest": null, "kinetic_energy_and_motion": "O 86%; bends MoO₄ groups"}, {"frequency_cm-1": 310, "symmetry": "Ag", "area_percent_of_strongest": null, "kinetic_energy_and_motion": "O 95%; bends MoO₄ groups"}, {"frequency_cm-1": 323, "symmetry": "Bg", "area_percent_of_strongest": null, "kinetic_energy_and_motion": "O 98%; bends MoO₄ groups"}, {"frequency_cm-1": 335, "symmetry": "Ag", "area_percent_of_strongest": null, "kinetic_energy_and_motion": "O 87%; stretches Gd–O"}, {"frequency_cm-1": 357, "symmetry": "Bg", "area_percent_of_strongest": null, "kinetic_energy_and_motion": "O 98%; bends MoO₄ groups"}, {"frequency_cm-1": 365, "symmetry": "Ag", "area_percent_of_strongest": null, "kinetic_energy_and_motion": "O 94%; stretches Gd–O"}, {"frequency_cm-1": 372, "symmetry": "Bg", "area_percent_of_strongest": null, "kinetic_energy_and_motion": "O 92%; bends MoO₄ groups"}, {"frequency_cm-1": 379, "symmetry": "Bg", "area_percent_of_strongest": null, "kinetic_energy_and_motion": "O 94%; stretches Gd–O"}, {"frequency_cm-1": 386, "symmetry": "Ag", "area_percent_of_strongest": null, "kinetic_energy_and_motion": "O 97%; stretches Gd–O"}, {"frequency_cm-1": 387, "symmetry": "Bg", "area_percent_of_strongest": null, "kinetic_energy_and_motion": "O 94%; stretches Gd–O"}, {"frequency_cm-1": 393, "symmetry": "Ag", "area_percent_of_strongest": null, "kinetic_energy_and_motion": "O 94%; bends MoO₄ groups"}, {"frequency_cm-1": 429, "symmetry": "Bg", "area_percent_of_strongest": null, "kinetic_energy_and_motion": "O 96%; stretches Gd–O"}, {"frequency_cm-1": 432, "symmetry": "Bg", "area_percent_of_strongest": null, "kinetic_energy_and_motion": "O 96%; stretches Gd–O"}, {"frequency_cm-1": 445, "symmetry": "Ag", "area_percent_of_strongest": null, "kinetic_energy_and_motion": "O 97%"}, {"frequency_cm-1": 472, "symmetry": "Ag", "area_percent_of_strongest": null, "kinetic_energy_and_motion": "O 98%; stretches Gd–O"}, {"frequency_cm-1": 483, "symmetry": "Bg", "area_percent_of_strongest": null, "kinetic_energy_and_motion": "O 98%; stretches Gd–O"}, {"frequency_cm-1": 501, "symmetry": "Bg", "area_percent_of_strongest": null, "kinetic_energy_and_motion": "O 98%; stretches Gd–O"}, {"frequency_cm-1": 520, "symmetry": "Ag", "area_percent_of_strongest": null, "kinetic_energy_and_motion": "O 98%; stretches Gd–O"}, {"frequency_cm-1": 573, "symmetry": "Ag", "area_percent_of_strongest": null, "kinetic_energy_and_motion": "O 97%; stretches Gd–O"}, {"frequency_cm-1": 575, "symmetry": "Bg", "area_percent_of_strongest": null, "kinetic_energy_and_motion": "O 98%; stretches Gd–O"}, {"frequency_cm-1": 712, "symmetry": "Ag", "area_percent_of_strongest": null, "kinetic_energy_and_motion": "O 84%, Mo 16%; stretches Mo–O antisymmetrically"}, {"frequency_cm-1": 718, "symmetry": "Bg", "area_percent_of_strongest": null, "kinetic_energy_and_motion": "O 81%, Mo 18%; stretches Mo–O antisymmetrically"}, {"frequency_cm-1": 734, "symmetry": "Bg", "area_percent_of_strongest": null, "kinetic_energy_and_motion": "O 85%, Mo 15%; stretches Mo–O antisymmetrically"}, {"frequency_cm-1": 756, "symmetry": "Ag", "area_percent_of_strongest": null, "kinetic_energy_and_motion": "O 81%, Mo 19%; stretches Mo–O antisymmetrically"}, {"frequency_cm-1": 782, "symmetry": "Bg", "area_percent_of_strongest": null, "kinetic_energy_and_motion": "O 83%, Mo 17%; stretches Mo–O antisymmetrically"}, {"frequency_cm-1": 838, "symmetry": "Ag", "area_percent_of_strongest": null, "kinetic_energy_and_motion": "O 91%; stretches Mo–O"}, {"frequency_cm-1": 862, "symmetry": "Bg", "area_percent_of_strongest": null, "kinetic_energy_and_motion": "O 97%; stretches Mo–O"}, {"frequency_cm-1": 867, "symmetry": "Ag", "area_percent_of_strongest": null, "kinetic_energy_and_motion": "O 89%; stretches Mo–O"}], "optical_modes_by_where_symmetry_allows_them": {"Raman": "26Ag + 28Bg", "infrared": "25Au + 26Bu"}, "mean_electronic_permittivity_in_PBEsol": null}, "ground_state": {"method": "r²SCAN", "program": "dft", "energy_above_hull_meV_per_atom": 0, "magnetic_order": "antiferromagnetic", "kind_of_order_is_decided_in_this_method": false}, "notes_on_the_results": {"notes": ["By the unsettled areas, the line of largest area, at 838 cm⁻¹ and of symmetry Ag, has an efficiency of 668 × 10⁻⁹ per cm and steradian, and 20% of the area of all the lines. Together, they have 3415 × 10⁻⁹ per cm and steradian.", "In the vibration at 838 cm⁻¹, with the largest move of an atom taken as 0.1 Å, the first-order changes of length include −0.03 to +0.11 Å for Mo–O (1.79 to 1.82 Å long, and changing most at 1.79) and −0.06 to +0.01 Å for Gd–O (2.20 to 2.60 Å long, and changing most at 2.60).", "With a least direct gap of only 2.16 eV in PBEsol, the Raman strengths are rough, and in our test a gap of 1.2 eV gave ZnO the wrong strongest line. They grow fast as a gap narrows, so any error in the gap shows in them, and a laser of 2.33 eV that is near the real gap, or above it, gives other strengths, by resonance.", "A separate calculation of its harmonic spectrum, by frozen waves, found no imaginary mode at its own wavevectors.", "The remaining notes are on the crystal's structure and ground state.", "The magnetic order is undecided, since the lowest states are too close to rank with confidence."]}, "run_times": {"this_property": ["r²SCAN finite-difference Γ-point phonons with their ground state, with its SCF unconverged (36 atoms, 36 k-points, spin-polarised): 7.3 min on 16 vCPUs (AMD EPYC).", "r²SCAN finite-difference Γ-point phonons with their ground state (36 atoms, 36 k-points, spin-polarised): 2.3 h on 16 vCPUs (AMD EPYC).", "PBEsol single point (36 atoms, 24 k-points, spin-polarised): 73 s on 4 vCPUs (AMD EPYC).", "PBEsol single point (36 atoms, 105 k-points, spin-polarised): 65 s on 16 vCPUs (AMD EPYC).", "PBEsol DFPT Raman tensors and χ⁽²⁾ with their ground state (36 atoms, 45 k-points, 96-point k-mesh for the field's response in a reduced basis, spin-polarised): 95 min on 32 vCPUs (AMD EPYC).", "PBEsol single point with band energies, 2 runs (36 atoms, 105 k-points, spin-polarised): 91 s (bands at 53 k-points) and 99 s (bands at 19 k-points) on 16 vCPUs (AMD EPYC).", "Together these used 90 vCPU-hours."]}}